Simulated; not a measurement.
{"formula": "K2InPuCl8", "space_group": "P2/m", "property": "effective masses", "method": {"name": "r²SCAN+rVV10 without spin–orbit coupling or phonons, as the bare bands' conductivity masses, averaged over each edge's carriers at 300 K", "program": "The DFT code and BoltzTraP2 26.3.1"}, "notes": ["A carrier's mass is the harmonic mean over directions.", "The distance to the next band is the least at one k-point, among the states within 0.1 eV of the edge.", "A density-of-states mass is that of one band with both spins which would hold as many carriers.", "The moments are held in their order, which a real crystal may have lost at 300 K. Another order, even of nearly the same energy, can halve or double a heavy mass.", "Values are capped at 50 mₑ. A heavier mass is only rough, and the interpolation's noise can make it far too light.", "In reality an actinide's 5f bands are much changed by spin–orbit coupling and by correlation, which are left out, so the figures for any edge that is made of them are only a rough guide.", "Coordinates of k are in the reciprocal axes of the conventional cell.", "The remaining notes are on the crystal's structure and ground state.", "A partly filled 5f shell has several states in r²SCAN, and a calculation can end in one that is up to 0.1 eV per atom above the lowest, with another gap and another ranking of the magnetic orders.", "r²SCAN puts the filled 5f levels of plutonium too high and the empty ones too low, so the real gap may be much wider than r²SCAN's, as it was by 1.5 to 2 eV in our tests of three dioxides.", "With spin–orbit coupling a gap in r²SCAN+rVV10 is usually too narrow, so it needn't be nearer the real one than the gap without.", "r²SCAN+rVV10 can choose the wrong magnetic order, or give one to a crystal that really has none."], "caution": "Some of these results are doubtful; see the notes after them.", "structure": {"cell": {"a": 6.663, "b": 8.253, "c": 6.63, "beta": 92.87}, "sites": [["K", "2i", 0, 0.2395, 0], ["In", "1g", 0.5, 0, 0.5], ["Pu", "1h", 0.5, 0.5, 0.5], ["Cl", "2m", 0.3062, 0, 0.1809], ["Cl", "2n", 0.2776, 0.5, 0.1575], ["Cl", "4o", 0.2762, 0.2351, 0.6268]], "relaxed_in": "r²SCAN+rVV10", "starting_structure": "a calculated one from the Alexandria database"}, "values": {"electron_mass_mₑ": "over 50", "electron_masses_by_direction_mₑ": {"along b": 28, "at 17° from a": "over 50", "at 17° from the normal to the ab plane": "over 50"}, "electron_density_of_states_mass_mₑ": 12, "effective_density_of_conduction_states_at_300_K_per_cm3": 1.1e+21, "conduction_bottom_at": "zone-boundary point k = (0.5, 0, 0)", "distance_to_the_next_conduction_band_of_its_spin_eV": 0.2, "distance_to_the_conduction_bottom_of_the_other_spin_eV": 0.71, "hole_mass_mₑ": "over 50", "hole_masses_by_direction_mₑ": {"at 12° from c": "over 50", "at 12° from the normal to the bc plane": "over 50", "along b": "over 50"}, "hole_density_of_states_mass_mₑ": 20, "effective_density_of_valence_states_at_300_K_per_cm3": 2.2e+21, "valence_top_at": "zone-boundary point k = (0, 0.5, 0)", "distance_to_the_next_valence_band_of_its_spin_eV": 0.09, "distance_to_the_valence_top_of_the_other_spin_eV": 2.07}, "ground_state": {"method": "r²SCAN+rVV10", "program": "dft", "energy_above_hull_meV_per_atom": 83, "magnetic_order": "ferromagnetic", "kind_of_order_is_decided_in_this_method": false}, "notes_on_the_results": {"notes": ["Electrons, whose edge lies at the zone-boundary point k = (0.5, 0, 0): 27.9 mₑ along b, 210 at 17° from a and 450 at 17° from the normal to the ab plane, with a harmonic mean of 70. Their density-of-states mass, that of one band with both spins which would hold as many carriers as all their valleys do, is 12.3 mₑ. At the edge's own wavevector, the next band of its spin lies 0.22 eV higher. Among the states within 0.1 eV of the edge, that vertical distance falls to about 0.20 eV. The other spin's edge lies about 0.71 eV higher.", "The valence band comes within 0.02 eV of its top at the zone-boundary point k = (0.5, 0, 0) too.", "Holes, whose edge lies at the zone-boundary point k = (0, 0.5, 0): 1400 mₑ at 12° from c, 1600 at 12° from the normal to the bc plane and 9000 along b, with a harmonic mean of 2100. Their band comes within 0.02 eV of that edge at the zone-boundary point k = (0.5, 0, 0), where the gap counts as direct. Their density-of-states mass, that of one band with both spins which would hold as many carriers as all their valleys do, is 19.9 mₑ. At the edge's own wavevector, the next band of its spin lies 0.12 eV lower. Among the states within 0.1 eV of the edge, that vertical distance falls to about 0.09 eV. The other spin's edge lies about 2.07 eV lower.", "HSE06 puts the conduction bottom at Γ, so the electrons' masses may differ from these.", "HSE06 puts the valence top at Γ, so the holes' masses may differ from these.", "The gap of these bands, 1.10 eV, is well under HSE06's, 3.45, so their edges may be other states than the real ones, or have other shapes.", "The remaining notes are on the crystal's structure and ground state.", "The ground state's moments on plutonium are the spins alone, without the orbital moments that spin–orbit coupling brings. The real moments on plutonium, and their order, may be quite different, or they may vanish.", "The magnetic order is undecided, since the lowest states are too close to rank with confidence."], "on_the_method": {"known_error": "We have no test on magnets or on bands as narrow as its electrons' and holes', whose masses depend strongly on the functional, and whose real carriers often hop as small polarons."}}, "run_times": {"this_property": ["r²SCAN+rVV10 single point with band energies, 4 runs (12 atoms, 120 k-points, spin-polarised): from 39 s (bands at 40 k-points) to 1.7 min (bands at 320 k-points) on 16 vCPUs (Intel Xeon), summing to 5.2 min.", "BoltzTraP2, band interpolation and Boltzmann transport (12 atoms, 6 bands, 52 irreducible k-points): 5 s on 4 vCPUs (AMD EPYC).", "Together these used 83 vCPU-minutes."]}}